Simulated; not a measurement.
{"formula": "TlCoInF6", "space_group": "C2/m", "property": "refractive index and optical absorption", "method": {"name": "r²SCAN+U by independent particles, moved to HSE06's gap, without excitons, local fields, phonons or spin–orbit coupling", "program": "dft", "known_error": "We have no test on magnets, and in our tests on 54 other crystals with direct gaps over 1.2 eV, it missed the refractive index measured below the gap by 3% on average."}, "notes": ["In a magnet one shift for all transitions is crude, and those within an ion's own shell, which colour many such crystals, are missing. If p, d or f levels of Tl form a band edge, spin–orbit coupling mixes them, which can brighten a weak or forbidden transition, though not one that parity forbids, and can shrink the spread between polarisations.", "Spin–orbit coupling, which is left out, narrows the band gap by an estimated 0.26 eV, and may move the onsets by as much.", "The onsets share the error of HSE06's gap. In our tests on 44 magnetic insulators of 3d metals, HSE06 missed the measured gap, mostly an edge of absorption, by 0.7 eV on average, and was usually too wide.", "Coordinates of k are in the reciprocal axes of the conventional cell.", "The remaining notes are on the crystal's structure and ground state.", "In our tests on five chlorides and bromides, the gap in r²SCAN with a U was up to 1.5 eV too narrow. We have tested no fluoride, whose gap may be several eV too narrow.", "With spin–orbit coupling a gap in r²SCAN+U is usually too narrow, so it needn't be nearer the real one than the gap without.", "r²SCAN+U can choose the wrong magnetic order, or give one to a crystal that really has none.", "With a U, an order of the d orbitals can distort a crystal far more than it really does."], "structure": {"cell": {"a": 13.405, "b": 7.431, "c": 7.757, "beta": 125.29}, "sites": [["Tl", "4i", 0.4612, 0, 0.7136], ["Co", "4e", 0.25, 0.25, 0], ["In", "2a", 0, 0, 0], ["In", "2c", 0, 0, 0.5], ["F", "4i", 0.0742, 0, 0.3242], ["F", "4i", 0.3089, 0, 0.0528], ["F", "8j", 0.1153, 0.2083, 0.6851], ["F", "8j", 0.116, 0.2081, 0.0483]], "relaxed_in": "r²SCAN+U (U = 2.3 eV on Co)", "starting_structure": "a calculated one from the Alexandria database"}, "values": {"refractive_index_at_long_wavelengths": 1.57, "electronic_permittivity": 2.46, "refractive_index_at_589_nm": 1.59, "birefringence_at_long_wavelengths": 0.006, "birefringence_at_589_nm": 0.006, "abbe_number": 38, "onset_of_direct_absorption_at_1_per_μm_eV": 4.17, "onset_above_band_gap_eV": 0.3, "onset_of_direct_absorption_at_10_per_μm_eV": 6.3, "direct_absorption_at_589_nm_per_μm": 0, "efficiency_of_an_ideal_solar_cell_0.5_μm_thick_by_direct_absorption_percent": 0.0}, "ground_state": {"method": "r²SCAN+U", "program": "dft", "energy_above_hull_meV_per_atom": 30, "magnetic_order": "antiferromagnetic"}, "notes_on_the_results": {"notes": ["Every transition is moved up by 0.73 eV, which makes the least direct gap 3.90 eV, as in HSE06. The band gap in HSE06 is 3.87 eV, and without phonons nothing is absorbed between the two.", "The transition across r²SCAN+U's least direct gap, at the zone-boundary point k = (1, 0, 0), is forbidden or nearly so: its Kane energy 2|p|²/m is under 0.01 eV. The first transition at that point whose mean Kane energy is 1 eV or more lies 2.54 eV higher.", "Some polarisation reaches 1 per μm at 4.11 eV, and at 5.13 eV all of them do, a spread of 1.02 eV. The first polarisation lies along b and the last along b, 0° apart. In between, the strongest absorption falls back to 1.2 per μm, at 4.85 eV.", "Up to 11 eV, the mean ε₂, smoothed by 0.1 eV, has peaks of 0.39 at 5.6 eV, 1.9 at 6.8 eV, 2.4 at 7.8 eV and 2.6 at 8.5 eV.", "The remaining notes are on the crystal's structure and ground state.", "The crystal's relaxation began in space group Imma with 18 atoms in the primitive cell, and didn't keep that symmetry."]}, "run_times": {"this_property": ["HSE06 single point with band energies (18 atoms, 16 k-points, bands at 3 k-points, spin-polarised): 42 s on 16 vCPUs (AMD EPYC).", "r²SCAN+U single point with independent-particle optics (18 atoms, 5×5×5 k-mesh, 159 bands, k·p interpolation between the k-points, spin-polarised): 2.5 min on 16 vCPUs (Intel Xeon).", "r²SCAN+U single point with independent-particle optics (18 atoms, 5×5×5 k-mesh, 1 k-point for the optics, 41 empty bands, spin-polarised): 2.0 min on 16 vCPUs (Intel Xeon).", "Together these used 84 vCPU-minutes."]}}